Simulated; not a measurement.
{"property": "hyperfine couplings of a paramagnetic defect, as ESR and ENDOR would see them", "host": "wurtzite GaN", "formula": "GaN", "defect": "Li on a site of Ga next to O on a site of N", "symbol": "Li_Ga–O_N", "charge": 0, "spin_S": "1/2", "method": "Every coupling is calculated by DFT, and not measured, in the plane-wave PAW program VASP 6.6.1 (a patched build), with the tensors as in Szász, Hornos, Marsman and Gali (Phys. Rev. B 88, 075202). Each is under its method's name: the screened hybrid HSE06; DD-PBE0, an unscreened hybrid with a share of 1/ε∞ = 0.184 of exact exchange (with ε∞ from r²SCAN in our DFT code); the meta-GGA r²SCAN; or the GGA PBEsol. With less exact exchange a trapped carrier tends to spread further. The cell has 156 sites, on r²SCAN's lattice from our DFT code, with the Γ point alone, a cutoff of 435 eV and the PAW files Ga_d_GW, Li_sv_GW, N and O. The starting structure and the spin came from an earlier search over sites, shapes and spins, in r²SCAN and HSE06 in our DFT code. HSE06 relaxed it at that spin, aiming at forces under 0.05 eV/Å. Each method was then made self-consistent at that one structure and spin, from HSE06's orbitals. To show the one k-point's error, which is probably smaller in the hybrids, PBEsol was also run on a 2×2×2 Monkhorst–Pack mesh. The contact term includes VASP's perturbative term for the core's polarisation at N and O, which VASP finds with a GGA's potential in every method. It leaves out the frozen core's polarisation at Ga. The calculation is scalar-relativistic, with no spin–orbit coupling, and so has no g shift and no orbital term. It has no vibrations either. Nuclear spins, moments and abundances are from EasySpin's table, after Stone (IAEA INDC(NDS)-0658 and 0650).", "lab_check": "For nuclei other than transition-metal guests' own, the method passed its check against 73 measured couplings of 45 centres: HSE06's median error in a coupling's size was 7%, with 65 within 30%. DD-PBE0's was 7%, r²SCAN's 10% and PBEsol's 19%. HSE06's median error in 16 measured quadrupole couplings' sizes was 8%, and 58 of 71 centres had the point group of their source's model. Signs weren't checked, and many of the measured values were read from abstracts or from others' tables. Another 8 measured centres have no finished calculation.", "known_error": "In tests in HSE06 on a few centres, the largest coupling of the atom with the most spin changed by up to 7% in a cell twice as large (5 centres, in SiC, AlN, Si₃N₄ and HfO₂), by up to 3% with a higher cutoff and finer grids (9 centres), and by under 1% when relaxed further (10). In the first two of those tests, weaker couplings changed by up to 11% and 6%. All of those were at the Γ point. For five more centres in smaller cells of InGaZnO₄, In₂O₃ and ZnO, three of them at a mean-value point, the higher cutoff and finer grids changed none by over 4%. In narrower gaps the spin reaches further, and the errors are larger: for Se⁺ in Si, in PBEsol, 512 sites on a mesh changed the nearest Si's coupling by about 20%, and a weaker one by over a factor of two. Each PAW file was tested on a few small radicals or free ions, against all-electron X2C in PySCF in the same functional, with the coupling's operator by our own code. Each isotope below has VASP's error in a for the worst test with s-like spin, and for the worst with pure p or d spin, whose a comes from polarisation alone, where there was such a test. Those errors are percentages of the all-electron HSE06 value, and a positive one lies on the side away from zero. With p or d spin, much of r²SCAN's and PBEsol's difference from HSE06 in a is this error in the core's treatment, so b and the atoms' spins compare the functionals more fairly. The field gradients weren't tested in that way. Quadrupole couplings of B, Zn, Ga, Ge and In may be somewhat off. Searching 61 defects again, with three times the random moves, found a lower state at 7 of their 183 stable charges (4%).", "definitions": "Couplings are for H = S·A·I, with the state's whole spin S, and include the sign of the isotope's magnetic moment. The isotropic part a is the contact term. The axial part b is half of the dipolar principal value of largest size, so an axial tensor has a + 2b along its axis and a − b across it. At g = 2, 28.0 MHz splits a line by 1 mT. Vzz is the electric field gradient's principal value of largest size, and η is |Vxx − Vyy|/|Vzz|. In the methods other than HSE06, b and Vzz are from the principal values whose axes lie nearest to HSE06's. An atom's spin is the net spin, in electrons, of all the space that is nearer to it than to any other atom, so a vacancy's is shared among its neighbours. The parts by angular momentum are those within its PAW sphere, which misses much of a diffuse orbital and can take in some of a neighbour's. Places are in Å from the defect's middle. They and the axes are in the Cartesian frame of the primitive cell below. A small v is a vacancy.", "notes": ["The quadrupole coupling of Li may be somewhat too large. "], "structure_in_HSE06": {"in_words": "One Li lies on a 4-fold site of Ga, with 3 N at 1.94 to 2.43 Å and 1 O at 2.01 Å. One O lies on a 4-fold site of N, with 3 Ga at 1.95 to 1.97 Å and 1 Li at 2.01 Å. Those two atoms are 2.01 Å apart.", "atoms_as_element_x_y_z_spin": ["Li 0.85 0.49 0.22 0.02", "O -0.85 -0.49 -0.22 0.00", "N 2.50 -0.46 -0.18 0.03", "N 0.85 2.39 -0.18 0.03", "Ga -2.37 0.52 0.46 0.00", "Ga -0.74 -2.31 0.46 0.00", "Ga -0.74 -0.43 -2.19 0.00", "N 0.86 0.50 2.66 0.78"]}, "spin_on_all_atoms_by_element": {"HSE06": {"Ga": -0.02, "Li": 0.02, "N": 1.0, "O": 0.0}, "DD-PBE0": {"Ga": -0.02, "Li": 0.02, "N": 0.99, "O": 0.0}, "r²SCAN": {"Ga": -0.03, "Li": 0.02, "N": 1.0, "O": 0.0}, "PBEsol": {"Ga": 0.0, "Li": 0.02, "N": 0.98, "O": 0.0}, "PBEsol on the mesh": {"Ga": 0.01, "Li": 0.02, "N": 0.97, "O": 0.0}}, "isotopes": {"⁷Li": {"I": "3/2", "γ/2π_MHz/T": 16.548, "Q_barn": -0.04, "natural_abundance_percent": 92.41, "tests_on_radicals": {"with s-like spin": {"all_electron_a_in_HSE06_MHz": 385, "VASP's_error_percent": {"HSE06": -5, "r²SCAN": -7, "PBEsol": -4}}}}, "¹⁷O": {"I": "5/2", "γ/2π_MHz/T": -5.774, "Q_barn": -0.0256, "natural_abundance_percent": 0.038, "tests_on_radicals": {"with s-like spin": {"all_electron_a_in_HSE06_MHz": -275, "VASP's_error_percent": {"HSE06": 3, "r²SCAN": 15, "PBEsol": 6}}, "with pure p spin": {"all_electron_a_in_HSE06_MHz": -58.8, "VASP's_error_percent": {"HSE06": 5, "r²SCAN": 69, "PBEsol": 19}}, "VASP's_error_in_b_in_HSE06_percent": 2}}, "¹⁴N": {"I": "1", "γ/2π_MHz/T": 3.078, "Q_barn": 0.02044, "natural_abundance_percent": 99.632, "tests_on_radicals": {"with s-like spin": {"all_electron_a_in_HSE06_MHz": 127, "VASP's_error_percent": {"HSE06": 2, "r²SCAN": 13, "PBEsol": 5}}, "with pure p spin": {"all_electron_a_in_HSE06_MHz": 26.2, "VASP's_error_percent": {"HSE06": 6, "r²SCAN": 67, "PBEsol": 22}}, "VASP's_error_in_b_in_HSE06_percent": 3}}, "⁶⁹Ga": {"I": "3/2", "γ/2π_MHz/T": 10.248, "Q_barn": 0.171, "natural_abundance_percent": 60.108, "tests_on_radicals": {"with s-like spin": {"all_electron_a_in_HSE06_MHz": 1783, "VASP's_error_percent": {"HSE06": -1, "r²SCAN": -3, "PBEsol": 0}}, "with pure p spin": {"all_electron_a_in_HSE06_MHz": -310, "VASP's_error_percent": {"HSE06": 22, "r²SCAN": 31, "PBEsol": 5}}, "VASP's_error_in_b_in_HSE06_percent": -2}}}, "about_the_shells": "No symmetry was imposed on the runs. The approximate point group has those of the crystal's operations that keep the nearby atoms within 0.07 Å (0.2 Å in a flexible network, if its bonds match), and the main spins and their couplings within 15%, in HSE06 or on a mesh if one was run. Spins and tensors are averaged over it, since the supercell and its k-point often have less symmetry than the defect. Where they split like nuclei by more than that, the group found is too low. A shell is the nuclei of one element that lie about as far from the defect's middle and whose principal values match within about 5% of the largest, by symmetry or by chance. Its values are their mean, and its place, neighbours and axis are those of one of them. Only the defect's own atoms, those with the most spin and the most strongly coupled are given, and none that lies nearly as close to the defect's image in the next cell. The values are for one frozen structure, whose spin can be gathered on fewer atoms than ESR finds. A real centre that hops or tunnels between like distortions shows their average, and one on another of the host's sites may differ.", "approximate_point_group": "Cs", "shells": [{"nucleus": "⁷Li", "count": 1, "role": "the defect's own", "place_Å": "0.85 0.49 0.22", "from_the_nearest_atom_with_the_most_spin_Å": 2.43, "neighbours": "2 N at 1.94 Å and 1 O at 2.01 Å", "spin_on_each_atom": {"HSE06": 0.022, "DD-PBE0": 0.021, "r²SCAN": 0.018, "PBEsol": 0.018, "PBEsol on the mesh": 0.019}, "spin_in_its_sphere_in_HSE06": {"s": -0.001, "p": 0.002}, "isotropic_a_MHz": {"HSE06": -6.21, "DD-PBE0": -6.74, "PBEsol": -3.77, "PBEsol on the mesh": -4.08}, "axial_b_MHz": {"HSE06": 2.56, "DD-PBE0": 2.4, "r²SCAN": 2.16, "PBEsol": 1.51, "PBEsol on the mesh": 1.62}, "principal_values_in_HSE06_MHz": [-8.9, -8.63, -1.1], "axis_of_b_in_HSE06": "-0.04 -0.02 1.00", "quadrupole_coupling_eQVzz/h_MHz": {"HSE06": -0.35, "DD-PBE0": -0.34, "r²SCAN": -0.34, "PBEsol": -0.28, "PBEsol on the mesh": -0.28}, "η_in_HSE06": 0.76}, {"nucleus": "¹⁷O", "count": 1, "role": "the defect's own", "place_Å": "-0.85 -0.49 -0.22", "from_the_nearest_atom_with_the_most_spin_Å": 3.49, "neighbours": "3 Ga at 1.95 to 1.97 Å and 1 Li at 2.01 Å", "spin_on_each_atom": {"HSE06": 0.003, "DD-PBE0": 0.003, "r²SCAN": 0.003, "PBEsol": 0.003, "PBEsol on the mesh": 0.002}, "spin_in_its_sphere_in_HSE06": {"p": 0.002}, "isotropic_a_MHz": {"HSE06": 0.0, "DD-PBE0": 0.18, "r²SCAN": 0.06, "PBEsol": 0.37, "PBEsol on the mesh": 0.5}, "core's_part_of_a_in_HSE06_MHz": 0.42, "axial_b_MHz": {"HSE06": -0.68, "DD-PBE0": -0.69, "r²SCAN": -0.71, "PBEsol": -0.66, "PBEsol on the mesh": -0.54}, "principal_values_in_HSE06_MHz": [-1.36, 0.69, 0.67], "axis_of_b_in_HSE06": "0.46 0.27 0.85", "quadrupole_coupling_eQVzz/h_MHz": {"HSE06": 4.2, "DD-PBE0": 4.21, "r²SCAN": 4.16, "PBEsol": 4.26, "PBEsol on the mesh": 4.27}, "η_in_HSE06": 0.02}, {"nucleus": "¹⁴N", "count": 1, "role": "the one with the most spin in HSE06", "place_Å": "0.86 0.50 2.66", "neighbours": "3 Ga at 1.94 Å", "spin_on_each_atom": {"HSE06": 0.785, "DD-PBE0": 0.746, "r²SCAN": 0.698, "PBEsol": 0.514, "PBEsol on the mesh": 0.547}, "spin_in_its_sphere_in_HSE06": {"s": 0.02, "p": 0.514}, "isotropic_a_MHz": {"HSE06": 28.7, "DD-PBE0": 25.7, "r²SCAN": 48.5, "PBEsol": 16.0, "PBEsol on the mesh": 17.0}, "core's_part_of_a_in_HSE06_MHz": -36.7, "axial_b_MHz": {"HSE06": 36.3, "DD-PBE0": 34.8, "r²SCAN": 33.0, "PBEsol": 23.6, "PBEsol on the mesh": 25.1}, "principal_values_in_HSE06_MHz": [101, -7.55, -7.55], "axis_of_b_in_HSE06": "-0.02 -0.01 1.00", "quadrupole_coupling_eQVzz/h_MHz": {"HSE06": 4.39, "DD-PBE0": 4.07, "r²SCAN": 3.6, "PBEsol": 1.98, "PBEsol on the mesh": 2.27}, "η_in_HSE06": 0.02}, {"nucleus": "⁶⁹Ga", "count": 1, "place_Å": "-0.78 -0.45 3.07", "from_the_nearest_atom_with_the_most_spin_Å": 1.94, "neighbours": "4 N at 1.93 to 1.95 Å", "spin_on_each_atom": {"HSE06": -0.004, "DD-PBE0": -0.004, "r²SCAN": -0.005, "PBEsol": 0.0, "PBEsol on the mesh": 0.0}, "spin_in_its_sphere_in_HSE06": {"s": -0.006, "p": -0.01, "d": 0.009}, "isotropic_a_MHz": {"HSE06": -99.0, "DD-PBE0": -94.1, "r²SCAN": -97.8, "PBEsol": -68.0, "PBEsol on the mesh": -70.1}, "axial_b_MHz": {"HSE06": -1.0, "DD-PBE0": -1.24, "r²SCAN": -0.98, "PBEsol": -1.89, "PBEsol on the mesh": -2.0}, "principal_values_in_HSE06_MHz": [-101, -98.9, -97.1], "quadrupole_coupling_eQVzz/h_MHz": {"HSE06": 12.1, "DD-PBE0": 11.7, "r²SCAN": 10.8, "PBEsol": 9.21, "PBEsol on the mesh": 9.54}, "η_in_HSE06": 0.1}, {"nucleus": "⁶⁹Ga", "count": 2, "place_Å": "2.51 -0.45 3.05", "from_the_nearest_atom_with_the_most_spin_Å": 1.94, "neighbours": "4 N at 1.92 to 1.96 Å", "spin_on_each_atom": {"HSE06": -0.006, "DD-PBE0": -0.006, "r²SCAN": -0.007, "PBEsol": -0.002, "PBEsol on the mesh": -0.002}, "spin_in_its_sphere_in_HSE06": {"s": -0.005, "p": -0.011, "d": 0.008}, "isotropic_a_MHz": {"HSE06": -93.3, "DD-PBE0": -88.7, "r²SCAN": -91.6, "PBEsol": -66.2, "PBEsol on the mesh": -67.4}, "axial_b_MHz": {"HSE06": 0.47, "DD-PBE0": 0.82, "r²SCAN": 1.15, "PBEsol": 1.9, "PBEsol on the mesh": 1.81}, "principal_values_in_HSE06_MHz": [-94.0, -93.6, -92.4], "axis_of_b_in_HSE06": "0.27 -0.14 0.95", "quadrupole_coupling_eQVzz/h_MHz": {"HSE06": 15.7, "DD-PBE0": 15.3, "r²SCAN": 14.6, "PBEsol": 13.4, "PBEsol on the mesh": 13.6}, "η_in_HSE06": 0.36}, {"nucleus": "¹⁴N", "count": 2, "place_Å": "2.46 -0.43 5.01", "from_the_nearest_atom_with_the_most_spin_Å": 2.99, "neighbours": "4 Ga at 1.95 to 1.96 Å", "spin_on_each_atom": {"HSE06": 0.044, "DD-PBE0": 0.047, "r²SCAN": 0.05, "PBEsol": 0.05, "PBEsol on the mesh": 0.05}, "spin_in_its_sphere_in_HSE06": {"s": 0.002, "p": 0.033}, "isotropic_a_MHz": {"HSE06": 3.96, "DD-PBE0": 3.54, "r²SCAN": 4.61, "PBEsol": 2.74, "PBEsol on the mesh": 2.79}, "core's_part_of_a_in_HSE06_MHz": -2.42, "axial_b_MHz": {"HSE06": 2.53, "DD-PBE0": 2.67, "r²SCAN": 2.8, "PBEsol": 2.68, "PBEsol on the mesh": 2.64}, "principal_values_in_HSE06_MHz": [9.01, 1.45, 1.41], "axis_of_b_in_HSE06": "0.39 -0.23 0.89", "quadrupole_coupling_eQVzz/h_MHz": {"HSE06": 0.23, "DD-PBE0": 0.25, "r²SCAN": 0.26, "PBEsol": 0.27, "PBEsol on the mesh": 0.24}, "η_in_HSE06": 0.27}, {"nucleus": "¹⁴N", "count": 1, "place_Å": "-0.74 -0.43 5.01", "from_the_nearest_atom_with_the_most_spin_Å": 3.0, "neighbours": "4 Ga at 1.95 Å", "spin_on_each_atom": {"HSE06": 0.045, "DD-PBE0": 0.048, "r²SCAN": 0.051, "PBEsol": 0.052, "PBEsol on the mesh": 0.052}, "spin_in_its_sphere_in_HSE06": {"s": 0.002, "p": 0.034}, "isotropic_a_MHz": {"HSE06": 3.76, "DD-PBE0": 3.29, "r²SCAN": 4.38, "PBEsol": 2.45, "PBEsol on the mesh": 2.7}, "core's_part_of_a_in_HSE06_MHz": -2.52, "axial_b_MHz": {"HSE06": 2.61, "DD-PBE0": 2.75, "r²SCAN": 2.9, "PBEsol": 2.76, "PBEsol on the mesh": 2.76}, "principal_values_in_HSE06_MHz": [8.99, 1.17, 1.12], "axis_of_b_in_HSE06": "-0.42 -0.24 0.87", "quadrupole_coupling_eQVzz/h_MHz": {"HSE06": 0.33, "DD-PBE0": 0.34, "r²SCAN": 0.34, "PBEsol": 0.3, "PBEsol on the mesh": 0.3}, "η_in_HSE06": 0.26}, {"nucleus": "⁶⁹Ga", "count": 2, "place_Å": "-0.74 3.26 5.65", "from_the_nearest_atom_with_the_most_spin_Å": 4.38, "neighbours": "4 N at 1.94 to 1.95 Å", "spin_on_each_atom": {"HSE06": 0.001, "DD-PBE0": 0.001, "r²SCAN": 0.001, "PBEsol": 0.001, "PBEsol on the mesh": 0.001}, "spin_in_its_sphere_in_HSE06": {"d": 0.001}, "isotropic_a_MHz": {"HSE06": -7.23, "DD-PBE0": -7.88, "r²SCAN": -10.4, "PBEsol": -9.4, "PBEsol on the mesh": -7.65}, "axial_b_MHz": {"HSE06": 0.81, "DD-PBE0": 0.89, "r²SCAN": 0.88, "PBEsol": 0.98, "PBEsol on the mesh": 1.01}, "principal_values_in_HSE06_MHz": [-8.2, -7.88, -5.61], "axis_of_b_in_HSE06": "0.89 -0.38 -0.25", "quadrupole_coupling_eQVzz/h_MHz": {"HSE06": 1.6, "DD-PBE0": 1.63, "r²SCAN": 1.69, "PBEsol": 1.77, "PBEsol on the mesh": 1.71}, "η_in_HSE06": 0.73}], "agreement_between_methods": {"about": "Each is against HSE06. The overlap is 1 − Σ|s − s′|/Σ(|s| + |s′|) over all atoms, and is 1 where their spins are the same. The counts and the mean are over the shells above that have a principal value of 5 MHz or more in HSE06, and the mean is of the changes' sizes, in the principal value whose axis lies nearest to that of HSE06's largest.", "DD-PBE0": {"overlap_of_the_atoms'_spins": 0.96, "shells_with_the_same_sign_of_a": "7 of 7", "same_strongest_shell": false, "mean_change_in_the_largest_principal_value_percent": 5}, "r²SCAN": {"overlap_of_the_atoms'_spins": 0.91, "shells_with_the_same_sign_of_a": "6 of 6", "same_strongest_shell": true, "mean_change_in_the_largest_principal_value_percent": 14}, "PBEsol": {"overlap_of_the_atoms'_spins": 0.74, "shells_with_the_same_sign_of_a": "7 of 7", "same_strongest_shell": false, "mean_change_in_the_largest_principal_value_percent": 26}}, "host_crystal": {"space_group": "P6_3mc", "primitive_cell_Å": ["3.1839 0.0000 0.0000", "-1.5920 2.7574 0.0000", "0.0000 0.0000 5.1846"], "supercell_matrix": [[3, -1, 1], [-2, -3, 2], [1, -2, -2]], "nearest_image_Å": 12.6}, "run_times": ["a rough start in PBEsol or PBEsol+U, an HSE06 relaxation, and the couplings in HSE06 and then in the three other methods, and in PBEsol on a mesh, in VASP (156 atoms): 5,193 s on 32 vCPUs (AMD EPYC)."]}